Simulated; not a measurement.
{"formula": "Zr4NbZn5", "space_group": "P4/mmm", "property": "relaxed structure and formation energy", "method": {"name": "r²SCAN", "program": "dft", "known_error": "On alloys and other crystals with few anions or none in our tests, it missed measured formation enthalpies by 0.05 eV per atom and volumes by 1.5% on average. Its competing phases and elements may have used any of our builds. Put on one zero, their energies agreed within 0.13 meV per atom in nine of ten, but about one magnetic run in fifty ended in another state."}, "notes": ["A learned potential took the relaxation's first steps, and DFT finished it. No distortion of lower symmetry was looked for, except any that an order of spins or orbitals brings, so the crystal may be unstable against one.", "The hull is built from a list of measured and predicted phases of these elements, in the same method. Most of those were relaxed by a learned potential and then loosely by DFT, which in a few left the potential's cell as it was.", "In our tests the cohesive energies of 22 transition metals missed by 0.4 eV per atom on average, and a compound carries its elements' errors in proportion.", "The states at the Fermi level are averaged over about 0.1 eV.", "A label such as Zr1 counts that element's sites, in the structure's order.", "The formation energy is relative to ω-Zr (lower in r²SCAN than its usual form), bcc Nb and hcp Zn.", "Our list of phases has no other structure of this formula, so none was compared."], "caution": "Some of these results are doubtful; see the notes after them.", "values": {"formation_energy_eV_per_atom": -0.243, "energy_above_hull_meV_per_atom": 70, "cohesive_energy_eV_per_atom": 3.9, "band_gap_eV": 0.0, "states_at_fermi_level_per_eV_per_atom": 0.28, "unenhanced_sommerfeld_coefficient_mJ_per_K2_per_mol_of_atoms": 0.66, "density_g_per_cm3": 7.29, "volume_Å3_per_atom": 17.88, "magnetic_order": "antiferromagnetic", "kind_of_order_is_decided_in_this_method": true, "net_moment_μB_per_formula_unit": 0.0, "dimensions_of_bonding": 3, "is_polar": false, "nearest_neighbours_Å": {"Nb–Zn": 2.77, "Zr–Zn": 2.87}, "neighbours": {"Zr1": "8 Zn (4 at 2.87 and 4 at 2.88 Å), 1 Nb at 3.01 Å and 5 Zr (1 at 3.26 and 4 at 3.36 Å)", "Zr2": "8 Zn at 2.89 Å and 6 Zr (1 at 3.26, 1 at 3.28 and 4 at 3.36 Å)", "Nb": "8 Zn at 2.77 Å, 2 Zr at 3.01 Å and 4 Nb at 3.36 Å", "Zn1": "8 Zr at 2.89 Å and 6 Zn (2 at 3.28 and 4 at 3.36 Å)", "Zn2": "4 Nb at 2.77 Å, 2 Zn at 2.82 and 3.22 Å and 4 Zr at 2.87 Å", "Zn3": "8 Zr (4 at 2.88 and 4 at 2.89 Å) and 6 Zn (1 at 3.22, 1 at 3.28 and 4 at 3.36 Å)"}, "lowest_mixture_of_other_formulas": [{"formula": "ZrZn", "space_group": "Pm-3m", "share_of_atoms": 0.533, "formation_energy_eV_per_atom": -0.322, "structure_is_from": "the Materials Project"}, {"formula": "Zr4Nb2Zn7", "space_group": "R-3m", "share_of_atoms": 0.433, "formation_energy_eV_per_atom": -0.324, "structure_is_from": "our own calculations"}, {"formula": "Nb", "share_of_atoms": 0.033}], "energy_above_that_mixture_meV_per_atom": 70}, "structure": {"cell": {"a": 3.362, "c": 15.823}, "sites": [["Zr", "2g", 0, 0, 0.1904], ["Zr", "2g", 0, 0, 0.3964], ["Nb", "1a", 0, 0, 0], ["Zn", "1d", 0.5, 0.5, 0.5], ["Zn", "2h", 0.5, 0.5, 0.0893], ["Zn", "2h", 0.5, 0.5, 0.293]], "relaxed_in": "r²SCAN", "before_relaxation": {"source": "a calculated one from the Alexandria database", "space_group": "P4/mmm", "cell": {"a": 3.404, "c": 15.711}, "sites": [["Zr", "2g", 0, 0, 0.1893], ["Zr", "2g", 0, 0, 0.3959], ["Nb", "1a", 0, 0, 0], ["Zn", "1d", 0.5, 0.5, 0.5], ["Zn", "2h", 0.5, 0.5, 0.0889], ["Zn", "2h", 0.5, 0.5, 0.2919]]}}, "notes_on_the_results": {"notes": ["In a separate calculation of its elastic constants at 0 K, a strain lowered the structure's energy, so it came out mechanically unstable. These values are for it undistorted.", "Only some starts reach its moments, and DFT often gives such a metal moments that the real one lacks, so this one's may not be real.", "It has no gap, as the valence and conduction bands overlap, by at least 0.36 eV."]}, "run_times": {"relaxation_and_ground_state": ["The learned potential PET-MAD, first guess at the structure, which DFT may not use (10 atoms): 10 s on 4 vCPUs (AMD EPYC).", "r²SCAN single point, 8 runs (10 atoms): from 7 s (256 k-points, light settings) to 21 s (256 k-points, spin-polarised, light settings) on 4 vCPUs (AMD EPYC), summing to 2.0 min.", "r²SCAN single point, 8 runs (spin-polarised): from 14 s (20 atoms, 128 k-points, light settings) to 57 s (40 atoms, 256 k-points) on 16 vCPUs (AMD EPYC), summing to 3.4 min.", "r²SCAN relaxation, 3 runs: from 12 s (10 atoms, 256 k-points, 6 steps) to 53 s (40 atoms, 81 k-points, spin-polarised, 5 steps) on 16 vCPUs (AMD EPYC), summing to 87 s.", "r²SCAN single point with band energies, 3 runs (40 atoms, 256 k-points, spin-polarised): from 80 s (bands at 14 k-points) to 1.7 min (bands at 22 k-points) on 16 vCPUs (AMD EPYC), summing to 4.4 min.", "Together these used 2.6 vCPU-hours."]}}